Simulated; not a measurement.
{"formula": "HfPd", "space_group": "Pm-3m", "property": "surface energy and work function", "of": {"face": "(1 1 1)", "terminations": ["Pd, with Hf at 0.96 Å beneath it as cut", "Hf, with Pd at 0.95 Å beneath it as cut"]}, "method": {"name": "r²SCAN on a slab", "program": "dft", "known_error": "In our r²SCAN tests, work functions were 0.2 eV too low on average and up to 0.7 (37 faces of 16 crystals), and five elements' mean surface energies within 21% of measurement; compounds' are untested."}, "notes": ["The surface stress is rough: in our test on one face of a metal, it went from 0.8 to 1.9 N/m with the mesh and the thickness.", "The cut breaks 31.6 Hf–Pd (2.87 Å), 15.8 Hf–Hf (3.31 Å) and 15.8 Pd–Pd (3.31 Å) bonds per nm², for the two new faces together.", "The slab's two sides differ, so its energy and stress are their means, and any pair of numbers is in the order of the terminations.", "The slab is bare and stoichiometric. A learned potential (PET-OMat) chose its cut and starting positions, from which r²SCAN relaxed it, with its middle held. A reconstruction may have been missed, and no other thickness was tried.", "The values leave out spin–orbit coupling."], "structure": {"cell": {"a": 3.309}, "sites": [["Hf", "1a", 0, 0, 0], ["Pd", "1b", 0.5, 0.5, 0.5]], "relaxed_in": "r²SCAN", "starting_structure": "a calculated one from the Open Quantum Materials Database", "slab": {"atoms": 16, "thickness_A": 15.3, "surface_cell": {"a": 4.68, "b": 4.68, "gamma": 60.0}}}, "values": {"mean_surface_energy_J_per_m2": 1.76, "work_function_eV": [3.82, 3.19], "mean_tensile_surface_stress_averaged_over_directions_N_per_m": 2.4, "outer_atoms_move_out_from_slab_middle_A": [{"Pd": -0.31}, {"Hf": -0.26}]}, "ground_state": {"method": "r²SCAN", "program": "dft", "energy_above_hull_meV_per_atom": 87, "magnetic_order": "none"}, "notes_on_the_results": {"notes": ["Another cut of this face gives 1.81 J/m².", "The remaining notes are on the crystal's structure and ground state.", "The crystal lies 87 meV per atom above another structure of this formula, one built by analogy in space group Cmcm."]}, "run_times": {"this_property": ["The learned potential PET-OMat, first guess at the structure, which DFT may not use (2 atoms): 9 s on 4 vCPUs (AMD EPYC).", "The learned potential PET-OMat, screening and relaxations of candidate slabs, 3 runs (at most 112 atoms): from 38 s (1 face) to 3.3 min (7 faces) on 16 vCPUs (AMD EPYC), summing to 4.7 min.", "r²SCAN relaxation in a fixed cell, 5 runs (cell with vacuum): from 15 s (10 atoms, 121 k-points, 4 steps) to 67 s (32 atoms, 40 k-points, 5 steps) on 16 vCPUs (AMD EPYC), summing to 3.0 min.", "r²SCAN single point, 4 runs (cell with vacuum): from 25 s (20 atoms, 144 k-points) to 82 s (32 atoms, 84 k-points) on 16 vCPUs, summing to 3.5 min.", "r²SCAN single point, 6 runs: from 12 s (2 atoms, 5,780 k-points) to 71 s (4 atoms, 2,856 k-points) on 4 vCPUs (AMD EPYC), summing to 3.6 min.", "Together these used 3.2 vCPU-hours.", "These runs were for 5 cuts of its faces together."]}}